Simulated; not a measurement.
{"formula": "Mg2VN3", "space_group": "Cmc2_1", "property": "spin–orbit splittings at the band edges", "method": {"name": "r²SCAN with spin–orbit coupling", "program": "dft", "known_error": "In our tests on 11 semiconductors with no atom heavier than tellurium, r²SCAN's split-off energies were typically 5% under the measured ones (in Carrier and Wei, arXiv:cond-mat/0403409), while its gaps are usually too narrow, and its spin splittings have had only one test against measurement (Sakano et al., arXiv:1205.3005)."}, "notes": ["The bands, and so the gap, were made self-consistent with spin–orbit coupling, with no atom moved.", "Coordinates of k are in the reciprocal axes of the conventional cell.", "The remaining notes are on the crystal's structure and ground state.", "The gap in r²SCAN is typically 20 to 30% too narrow, by our tests."], "values": {"r²SCAN_gap_without_the_coupling_eV": 2.2, "r²SCAN_gap_with_the_coupling_eV": 2.2, "valence_top_at": "near k = (0, 0, 0.48)", "conduction_bottom_at": "zone-boundary point k = (1, 0, 0)", "valence_spin_splitting_meV": 0, "conduction_spin_splitting_meV": 0, "conduction_spin_splitting_coefficient_α_eV_Å": "under 0.05"}, "structure": {"cell": {"a": 9.849, "b": 5.788, "c": 5.05}, "sites": [["Mg", "8b", 0.1648, 0.1661, 0], ["V", "4a", 0, 0.3361, 0.4943], ["N", "4a", 0, 0.3641, 0.1296], ["N", "8b", 0.1484, 0.1839, 0.5824]], "relaxed_in": "r²SCAN", "starting_structure": "a calculated one from the Materials Project"}, "ground_state": {"method": "r²SCAN", "program": "dft", "energy_above_hull_meV_per_atom": 0, "magnetic_order": "none"}, "notes_on_the_results": {"notes": ["Without the coupling, neither edge is a threefold level that lies clear of the other bands, so no split-off energy is given.", "Spins at the valence edge: the band's two branches lie within 1 meV of each other. The edge lies 0.026 Å⁻¹ from the zone-boundary point k = (0, 0, 0.5), where time reversal makes them meet, and 6.3 meV higher than the band there. That is more than the splitting, so the edge has been moved by something else, and no linear coefficient describes it.", "Spins at the conduction edge: the band's two branches lie within 1 meV of each other. Near the zone-boundary point k = (1, 0, 0) they have no splitting that is linear in k, or one with a coefficient under 0.05 eV Å. The fit gives about 0.037, which is too small to be resolved here."]}, "run_times": {"this_property": ["r²SCAN+SOC single point with band energies (12 atoms, 72 k-points, with a search for the band edges over many further k-points): 19 s on 16 vCPUs (AMD EPYC)."]}}